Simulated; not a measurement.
{"formula": "YF3", "space_group": "P-3c1", "property": "Seebeck coefficient against doping and temperature", "of": {"carriers": "electrons"}, "method": {"name": "Boltzmann equation at a constant relaxation time, on r²SCAN's bands with spin–orbit coupling", "program": "The DFT code and BoltzTraP2 26.3.1"}, "notes": ["BoltzTraP2 interpolated the bands from 39 k-points that symmetry leaves distinct, and misses further points near the edges by about 2 meV.", "Each mass is that of one parabolic band with as many electrons and the same conductivity or Seebeck coefficient.", "The values without an axis are for grains of all orientations side by side.", "While one sign of carrier conducts, the coefficient depends on how the relaxation time changes with energy, and not on its length. The second set of values has scattering in proportion to the density of states, which in doped crystals missed measurements by more, nearly always falling short, and sometimes had the wrong sign.", "Doping only moves the Fermi level in the static crystal's bands, which is crude at 10²¹ per cm³. Phonon drag and polarons are left out, and whether the crystal can be so doped or so heated isn't calculated.", "The remaining notes are on the crystal's structure and ground state.", "A real form can lie above another if it is made at high pressure or temperature. DFT can also misrank two forms, as r²SCAN puts rutile above anatase, and hcp Co above bcc.", "The gap of a halide in r²SCAN is typically 25 to 35% too narrow, by our tests."], "caution": "Some of these results are doubtful; see the notes after them.", "values": {"net_doping_per_cm3": [1e+18, 1e+19, 1e+20, 1e+21], "seebeck_coefficient_microvolt_per_K": {"300 K": [-799, -601, -402, -202], "600 K": [-833, -635, -436, -235], "900 K": [-857, -659, -461, -261]}, "seebeck_coefficient_with_scattering_by_density_of_states_microvolt_per_K": {"300 K": [-786, -588, -390, -196], "600 K": [-824, -626, -427, -226], "900 K": [-847, -648, -450, -249]}, "seebeck_coefficient_by_axis_microvolt_per_K": {"a": {"300 K": [-808, -609, -411, -207], "600 K": [-844, -646, -447, -246], "900 K": [-874, -676, -477, -278]}, "c": {"300 K": [-794, -596, -398, -199], "600 K": [-826, -628, -429, -228], "900 K": [-846, -647, -449, -248]}}, "conductivity_over_relaxation_time_1e18_per_ohm_m_s": {"300 K": [0.0036, 0.036, 0.36, 3.6], "600 K": [0.003, 0.03, 0.3, 2.9], "900 K": [0.0024, 0.024, 0.23, 2.3]}, "conductivity_over_relaxation_time_by_axis_1e18_per_ohm_m_s": {"a": {"300 K": [0.002, 0.02, 0.2, 2.0], "600 K": [0.0018, 0.018, 0.18, 1.7], "900 K": [0.0015, 0.015, 0.15, 1.4]}, "c": {"300 K": [0.0067, 0.067, 0.67, 6.6], "600 K": [0.0054, 0.054, 0.54, 5.2], "900 K": [0.0041, 0.041, 0.41, 3.9]}}, "fermi_level_above_the_conduction_band_bottom_eV": {"300 K": [-0.18, -0.12, -0.06, 0.01], "600 K": [-0.41, -0.29, -0.17, -0.04], "900 K": [-0.65, -0.47, -0.29, -0.11]}, "conductivity_mass_in_electron_masses": {"300 K": [7.9, 7.9, 7.9, 7.9], "600 K": [9.5, 9.5, 9.5, 9.8], "900 K": [12, 12, 12, 12]}, "seebeck_mass_in_electron_masses": {"300 K": [11, 11, 11, 9.8], "600 K": [6.9, 6.9, 6.9, 6.5], "900 K": [5.6, 5.6, 5.6, 5.3]}, "highest_power_factor_over_relaxation_time_1e10_W_per_m_K2_s": {"300 K": 15, "600 K": 16, "900 K": 15}, "doping_at_that_power_factor_per_cm3": {"300 K": 1e+21, "600 K": 1e+21, "900 K": 1e+21}, "seebeck_coefficient_at_that_power_factor_microvolt_per_K": {"300 K": -202, "600 K": -235, "900 K": -261}, "gap_of_these_bands_eV": 8.44}, "structure": {"cell": {"a": 6.765, "c": 6.95}, "sites": [["Y", "6f", 0.3458, 0, 0.25], ["F", "2a", 0, 0, 0.25], ["F", "4d", "1/3", "2/3", 0.1822], ["F", "12g", 0.0675, 0.3742, 0.9211]], "relaxed_in": "r²SCAN", "starting_structure": "a calculated one from the Materials Project"}, "ground_state": {"method": "r²SCAN", "program": "dft", "energy_above_hull_meV_per_atom": 27, "magnetic_order": "none"}, "notes_on_the_results": {"notes": ["The electrons are so heavy that they may hop rather than move in bands, which the calculation assumes.", "The bands have a gap of 8.44 eV, against a gap of 8.45 eV without spin–orbit coupling.", "Within 0.3 eV of their bottom, the conduction bands have minima at Γ (one valley), at Γ (one valley, 0.02 eV higher), at K (2 valleys, 0.12 eV higher), at A (one valley, shared by 2 bands, 0.18 eV higher) and further off at other points. Valleys with a barrier of under 15 meV between them count as one.", "The highest power factor is sought among the dopings of 10¹⁷ to 10²¹ per cm³ that give the coefficient the carriers' own sign, and leave the Fermi level within 0.5 eV of the gap. At 300, 600 and 900 K it is still rising at one of those limits.", "The remaining notes are on the crystal's structure and ground state.", "The crystal lies 27 meV per atom above another structure of this formula, a measured one (COD 4124705) in space group Pnma."], "on_the_method": {"known_error": "In our only tests with gaps over 1 eV in r²SCAN, on three oxides and TiCoSb, whose gaps reach 2.2 eV, it fell short of all 14 measured coefficients, typically by a third."}}, "run_times": {"this_property": ["r²SCAN+SOC single point with band energies, 2 runs (24 atoms, 48 k-points): 16 s (bands at 24 k-points) and 27 s (bands at 39 k-points) on 16 vCPUs (AMD EPYC).", "BoltzTraP2, band interpolation and Boltzmann transport (24 atoms, 37 bands, 39 irreducible k-points): 9 s on 4 vCPUs (AMD EPYC).", "BoltzTraP2, band interpolation and search for valleys (24 atoms, 37 bands, 39 irreducible k-points): 3 s on 4 vCPUs (AMD EPYC).", "Together these used 12 vCPU-minutes."]}}